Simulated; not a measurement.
{"step": "SiFI3* → SiI3* + F*", "face": "HfSi(210)", "about": "Part of a network of reactions for the thermal atomic layer deposition of HfSi on itself. The slab was cut from the crystal at rev-vdW-DF2's lattice (a = 6.878, b = 3.778, c = 5.234 Å), and is 6.0 Å thick, with its lowest 42% of atoms held and Si outermost. In rev-vdW-DF2 it had the lowest surface energy of 39 endings of 9 low-index faces that aren't polar, each in its smallest cell, at chemical potentials midway between those of the film's equilibria with its two neighbouring solids. In rev-vdW-DF2's tests of this slab with Cl, CO and an adatom, a finer k-mesh than the energies' moved an energy of adsorption by up to 0.004 eV (0.2%), a wider cell (where the site was the same) by 0.009 eV (0.5%), and more held layers by 0.07 eV (4.1%), where the percentages are of those energies' mean size.", "method": "Plane-wave PAW DFT in our DFT code. rev-vdW-DF2 made the structures and vibrations, from starts that learned potentials proposed, and r²SCAN+rVV10, optB88-vdW and RPBE are single points on those structures. optB88-vdW is close kin to rev-vdW-DF2, so their agreement shows little, and RPBE has no dispersion, so it binds large fragments too weakly. A star marks what is adsorbed. Each fragment is alone in its cell on a clean face, where a film that grows is crowded and rough. Energies are electronic, with no zero-point energy unless they say so. The slab is Hf24Si24, with its lowest 20 atoms held, in a cell of 1.07 nm² by 25 Å, with a dipole correction. Its k-mesh is 2×2 shifted for structures and 3×3 for energies, which are extrapolated from a Gaussian smearing of 0.2 eV. Each energy had a search for lower electronic states. rev-vdW-DF2's also tested for a magnet, and the other methods have spin only where it found one. Wavenumbers are with the slab held still, so by the reduced mass the stretch of a bond to one of its atoms is too low, by up to about half where that atom is much the lighter. Reactants and products are each at their lowest found, and apart, from runs that aren't among those timed here. For a metal complex that any cycle doses, a whole silane, H2, O2, O3 and N2O, that is only among the forms in which it lands from the gas. Free molecules and solids were relaxed in rev-vdW-DF2 too, in cells and meshes of their own, and each method has one cutoff for them and the slab. Atoms count as bonded within 1.22 times the sum of their covalent radii plus 0.1 Å, and hollows of different stacking aren't told apart.", "search": "The learned potential PET-MAD began 36 scans and 80 guesses with the bonds half made, and refined the lowest, which it also tried at 24 other places. Another learned potential climbed from 32 copies of the lowest tops. DFT tried 1 of the lowest paths, and a lower one may exist. Moves between sites and conformers are taken to be faster than the step. One calculator jumped between all these structures, which is the likely cause of any warning on its trajectory's energy.", "known_errors": ["Against 15 barriers of small molecules on Ru, Rh, Ir and NiAl, derived from measurements (three are those of functionals that match molecular beams, one of them RPBE), the mean absolute error was 0.41 eV (46% of the mean size) in rev-vdW-DF2, 0.50 (55%) in r²SCAN+rVV10, 0.35 (39%) in optB88-vdW and 0.16 (18%) in RPBE. On average rev-vdW-DF2 put the 7 from the gas 0.56 eV (77%) too low, the 5 splittings on the surface 0.29 eV (31%) too low and the 3 recombinations 0.28 eV (22%) too high. In rev-vdW-DF2, 29 differences between them of over 0.2 eV (0.87 on average) were 58% off, and 86% had the right sign. So rev-vdW-DF2 missed our pass mark (0.2 eV and 25%, with differences under 50% off and 85% right in sign). RPBE met it. Trends between faces are barely tested. No measured case had a halogen, a precursor or a large ligand, or was on Mo or a silicide.", "A random 162 steps were searched again on PET-MAD alone, about three times as hard and from another seed. In rev-vdW-DF2 its top was over 0.1 eV lower (about 14% of a typical barrier) in 24, and that much higher in 11. Only 10 of the lower ones were converged saddles that lead to the products, and those were at most 0.5 eV lower.", "As a test of the program alone, VASP made r²SCAN+rVV10 single points on the same structures for 1099 steps of smaller fragments without spin. Its barriers differed from our DFT code's by a mean 0.004 eV (0.6% of their mean size), and by at most 0.03."], "outcome": "The top is a saddle that was converged on DFT's forces, with a negative curvature along its mode. DFT relaxations from its two sides gave the structures before and after it. Those could stop at 0.05 eV/Å, so either may be a shelf and no true minimum.", "top_above_the_reactants_eV": {"rev-vdW-DF2": 1.38, "r²SCAN+rVV10": 1.47, "optB88-vdW": 1.36, "RPBE": 1.33, "range": "0.14 eV, 10% of their mean size (0.11 eV without RPBE)"}, "top_above_the_free_molecule_eV": {"rev-vdW-DF2": -1.36, "r²SCAN+rVV10": -1.15, "optB88-vdW": -1.53, "RPBE": -0.01, "range": "1.52 eV, 150% of their mean size (0.38 eV without RPBE)", "signs": "too near zero to tell"}, "reaction_energy_eV": {"rev-vdW-DF2": -0.57, "r²SCAN+rVV10": -0.54, "optB88-vdW": -0.59, "RPBE": -0.53, "range": "0.06 eV, 11% of their mean size (0.05 eV without RPBE)", "signs": "agree"}, "rates": {"about": "By transition-state theory, at kT/h over the highest in free energy of the top and the two sides, with no tunnelling, diffusion or count of equivalent paths. Where two fragments meet, a constant is per site, and is to be multiplied by both coverages. The adsorbate's atoms vibrate harmonically on a rigid slab, with imaginary modes and those under 50 cm⁻¹ raised to that, which understates the entropy of what is loosely bound.", "°C": [200, 300, 400], "forward": {"rev-vdW-DF2_zero_point_change_to_the_top_eV": -0.02, "rev-vdW-DF2_prefactor_over_the_top_at_300_°C_per_s": "2.0e+12", "log10_rate_constant_per_s": {"rev-vdW-DF2": [-2.2, 0.4, 2.2], "r²SCAN+rVV10": [-3.1, -0.4, 1.5], "optB88-vdW": [-1.9, 0.6, 2.3], "RPBE": [-1.6, 0.8, 2.6], "range": [1.5, 1.2, 1.1], "range_without_RPBE": [1.2, 1.0, 0.8]}}, "backward": {"rev-vdW-DF2_zero_point_change_to_the_top_eV": -0.01, "rev-vdW-DF2_prefactor_over_the_top_at_300_°C_per_s": "2.4e+12", "log10_rate_constant_per_s": {"rev-vdW-DF2": [-8.3, -4.7, -2.1], "r²SCAN+rVV10": [-8.9, -5.2, -2.6], "optB88-vdW": [-8.3, -4.7, -2.1], "RPBE": [-7.3, -3.9, -1.5], "range": [1.6, 1.3, 1.1], "range_without_RPBE": [0.6, 0.5, 0.5]}}, "from_the_gas": {"about": "Of an ideal gas that is trapped at every collision, and then either leaves or takes this step, on 15 sites a nm².", "collisions_per_site_and_s_at_10_Pa": [3900.0, 3500.0, 3300.0], "log10_chance_per_collision": {"rev-vdW-DF2": [0.0, 0.0, 0.0], "r²SCAN+rVV10": [0.0, 0.0, 0.0], "optB88-vdW": [0.0, 0.0, 0.0], "RPBE": [-4.5, -4.3, -4.2], "range": [4.5, 4.3, 4.2], "range_without_RPBE": [0.0, 0.0, 0.0]}}}, "in_rev-vdW-DF2": {"apart": {"SiFI3*": "Si to 1 Si; I to 1 Hf (×3)", "F*": "F to 1 Hf", "SiI3*": "I to 1 Hf (×3); Si to 1 Si"}, "along_the_path": {"before": {"eV_against_the_top_on_the_structures_mesh": -0.69, "parting_F1–Si2_Å": 1.73, "bonded": "F to 1 Hf; Si to 1 Si; I to 1 Hf (×2)"}, "top": {"eV_against_the_top_on_the_structures_mesh": 0.0, "parting_F1–Si2_Å": 2.83, "bonded": "F to 1 Hf; Si to 1 Si; I to 1 Hf (×2)"}, "after": {"eV_against_the_top_on_the_structures_mesh": -1.67, "parting_F1–Si2_Å": 5.88, "bonded": "F to 1 Hf; Si to 1 Si; I to 1 Hf; I to 2 Hf (×2)"}}, "at_the_top": {"bonds_to_the_slab_Å": {"F1–Hf(s)": [1.98], "Si2–Si(s)": [2.64], "I3–Hf(s)": [2.82], "I4–Hf(s)": [2.87]}, "own_bonds_Å": {"Si2–I3": 2.96, "Si2–I4": 2.83, "Si2–I5": 2.54}, "bader_charge_e": -1.28, "bader_charges_e": {"F1": -0.75, "Si2": 0.72, "I3": -0.44, "I4": -0.43, "I5": -0.37}, "work_function_eV": {"clean": 4.4, "with_it": 5.09}, "d_band_centre_of_the_bonded_atoms_when_clean_eV": 1.4, "largest_move_of_a_slab_atom_Å": 0.24, "wavenumbers_cm-1": "66i 15 28 34 38 64 80 89 101 107 117 134 158 295 478", "structure_Å": "F1 0.00 0.00 1.32; Si2 -0.34 2.48 2.65; I3 -3.23 1.86 2.50; I4 2.41 3.15 2.54; I5 0.01 0.74 4.46; Hf(s) 0.16 0.12 -0.64; Si(s) -0.48 2.74 0.02; Hf(s) -2.90 1.53 -0.28; Hf(s) 2.33 2.71 -0.29"}}, "notes": ["SiFI3* is taken as it lands from the gas, with no full bond from its Si to the slab. A form with one may be much lower, and may be the one in which it lands on another face."], "doubts": ["Some of these results are doubtful; see the notes after them."], "notes_on_the_results": {"doubts": ["On PET-MAD the molecule broke as it landed in 100 of 112 tries, so it probably also has a faster way to split than this one."]}, "run_times": ["a search for a fragment's poses with the learned potential PET-MAD (53 atoms): 478 s on 16 vCPUs (AMD EPYC).", "a search for a step's saddles with the learned potential PET-MAD (53 atoms): 1,276 s on 16 vCPUs (AMD EPYC).", "rev-vdW-DF2 search for a saddle and its ends in our DFT code, with the learned potential PET-MAD choosing the steps (53 atoms): 510 s on 16 vCPUs (AMD EPYC).", "rev-vdW-DF2 relaxation of a slab in our DFT code (48 atoms): 69 s on 16 vCPUs (Intel Xeon).", "rev-vdW-DF2 single point on a slab in our DFT code, with a search for lower electronic states, 3 runs (48 to 53 atoms): 46 to 207 s each on 16 vCPUs (AMD EPYC).", "r²SCAN+rVV10 single point on a slab in our DFT code, with a search for lower electronic states, 2 runs (48 to 53 atoms): 94 to 123 s each on 16 vCPUs (AMD EPYC).", "optB88-vdW single point on a slab in our DFT code, with a search for lower electronic states, 2 runs (48 to 53 atoms): 45 to 55 s each on 16 vCPUs (Intel Xeon).", "RPBE single point on a slab in our DFT code, with a search for lower electronic states, 2 runs (48 to 53 atoms): 33 to 49 s each on 16 vCPUs (AMD EPYC).", "searches for saddles and their ends with a learned potential, and not DFT (53 atoms): 31 s on one shared H100.", "rev-vdW-DF2 force constants of an adsorbate by finite differences in our DFT code (53 atoms): 568 s on 16 vCPUs (Intel Xeon)."]}